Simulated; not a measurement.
{"material": "amorphous Al₁O₁.₂₉N₀.₁₄ on 4H-SiC", "family": "amorphous insulators on GaN and silicon carbide", "design": {"channel": "4H-SiC", "host": "Al", "guest": "Al", "share": 0.2, "nitrogen": 0.1}, "what": "one periodic stack of amorphous Al₁O₁.₂₉N₀.₁₄ and 4H-SiC(0001), with two interfaces", "formula": "Al48C120H24N8O72Si120", "method": "Quenched from the melt with the learned potential PET-MAD, and partly relaxed in r²SCAN with the channel's inner planes held. The barriers use this stack's line-up, HSE06 edges for the channel, and dielectric-dependent PBE0 edges for the vibrating glass. The channel is two mirrored halves, whose backs are capped with hydrogen and face each other across a gap.", "check_against_measurements": {"summary": "Barriers for holes were compared with 18 photoemission values from three groups, mostly of simple oxides on GaN. A change of insulator within one group's values was 0.63 eV off, against 1.03 eV for predicting no change, but among the metal oxides alone it was hardly better than predicting no change. Barriers for electrons failed the same check (1.6 eV off, no better than no change), and oxynitrides, the interface's own dipole and the other properties are unchecked.", "properties": {"barrier for holes": {"bar": "missed, with an error in a change of 0.63 eV, where 0.5 was allowed and predicting no change gives 1.03", "least_change_taken_as_resolved": "0.65 eV"}}, "failed": {"barrier for electrons": "an error in a change of 1.63 eV, against a bar of 0.50 and 1.60 for predicting no change"}}, "known_limit": "Against 12 measured cases on GaN and SiC, ten of this method's conduction edges were within about 0.8 eV, as often high as low. MgO's was about 3 eV too low, and that of an oxide of Al and Ti 1.5 eV too high. So a change in the barrier for electrons between insulators was no better than predicting none.", "caveats": ["By our own rule, a cell is partly crystallised if its cations' strongest Bragg peak is over half a perfect crystal's. Glassy ones have 0.15 to 0.4 of it, and some lie between.", "The hybrid's gaps of these glasses can miss those of real films by about 2 eV either way. Silica's is 9.9 eV against a measured 8.9 (Afanas'ev and Stesmans, 2000), and MgO's barriers on GaN are 2.3 eV for holes and 0.1 for electrons, against a measured 1.2 and 2.8 (Supardan and colleagues, 2019)."], "against_photoemission": "This very pair wasn't compared. In the check's Al₂O₃ on 4H-SiC, the insulator's conduction edge over the channel's valence edge is 0.82 eV below one group's measured value, and the barrier for holes is 0.71 eV above one group's measured value. Nitrogen moves the valence edge, and this design may miss by another amount.", "quench_ps": 13.8, "partly_crystallised": false, "strongest_bragg_peak_of_the_cations": 0.251, "barriers_ev": {"electrons": 1.351, "holes": 1.99}, "r2scan_gap_at_one_k_point_ev": 2.75, "largest_force_left_ev_angstrom": 0.174, "structure_from_learned_potential": {"lattice_angstrom": [[9.228, 5.328, 0.0], [-9.228, 5.328, 0.0], [0.0, 0.0, 44.872]], "sites_fractional": [["Si", 0.0003, 0.5076, 0.6108], ["Si", 0.1688, 0.8436, 0.6109], ["Si", 0.0004, 0.0057, 0.6107], ["Si", 0.1719, 0.3425, 0.6117], ["Si", 0.3385, 0.6707, 0.6113], ["Si", 0.3346, 0.1721, 0.6078], ["Si", 0.5021, 0.5035, 0.6104], ["Si", 0.6682, 0.8391, 0.6112], ["Si", 0.4979, 0.0064, 0.611], ["Si", 0.6655, 0.3381, 0.6108], ["Si", 0.8327, 0.668, 0.6128], ["Si", 0.8351, 0.1739, 0.6104], ["C", 0.1708, 0.6741, 0.5983], ["C", 0.3329, 0.0044, 0.5956], ["C", 0.1673, 0.1739, 0.5966], ["C", 0.3369, 0.5055, 0.5967], ["C", 0.5004, 0.839, 0.5976], ["C", 0.5015, 0.3386, 0.5955], ["C", 0.6688, 0.6704, 0.5977], ["C", 0.8338, 0.0049, 0.597], ["C", 0.6657, 0.1709, 0.5971], ["C", 0.8334, 0.5035, 0.5972], ["C", 0.9987, 0.8351, 0.5977], ["C", 0.005, 0.3418, 0.5975], ["Si", 0.1676, 0.6681, 0.5551], ["Si", 0.3331, 0.0002, 0.554], ["Si", 0.1664, 0.1683, 0.5545], ["Si", 0.3339, 0.5008, 0.5546], ["Si", 0.4998, 0.8342, 0.555], ["Si", 0.5005, 0.3344, 0.554], ["Si", 0.6674, 0.6672, 0.5551], ["Si", 0.8332, 0.0006, 0.5549], ["Si", 0.6661, 0.1672, 0.5548], ["Si", 0.8332, 0.5005, 0.5549], ["Si", 0.9993, 0.833, 0.5551], ["Si", 0.0012, 0.3349, 0.5549], ["C", 0.1667, 0.5, 0.5407], ["C", 0.3333, 0.8333, 0.5407], ["C", 0.1667, 1.0, 0.5407], ["C", 0.3333, 0.3333, 0.5407], ["C", 0.5, 0.6667, 0.5407], ["C", 0.5, 0.1667, 0.5407], ["C", 0.6667, 0.5, 0.5407], ["C", 0.8333, 0.8333, 0.5407], ["C", 0.6667, 1.0, 0.5407], ["C", 0.8333, 0.3333, 0.5407], ["C", 0.0, 0.6667, 0.5407], ["C", 0.0, 0.1667, 0.5407], ["Si", 0.1667, 0.5, 0.4985], ["Si", 0.3333, 0.8333, 0.4985], ["Si", 0.1667, 1.0, 0.4985], ["Si", 0.3333, 0.3333, 0.4985], ["Si", 0.5, 0.6667, 0.4985], ["Si", 0.5, 0.1667, 0.4985], ["Si", 0.6667, 0.5, 0.4985], ["Si", 0.8333, 0.8333, 0.4985], ["Si", 0.6667, 1.0, 0.4985], ["Si", 0.8333, 0.3333, 0.4985], ["Si", 0.0, 0.6667, 0.4985], ["Si", 0.0, 0.1667, 0.4985], ["C", 0.1667, 0.6667, 0.4844], ["C", 0.3333, 0.0, 0.4844], ["C", 0.1667, 0.1667, 0.4844], ["C", 0.3333, 0.5, 0.4844], ["C", 0.5, 0.8333, 0.4844], ["C", 0.5, 0.3333, 0.4844], ["C", 0.6667, 0.6667, 0.4844], ["C", 0.8333, 0.0, 0.4844], ["C", 0.6667, 0.1667, 0.4844], ["C", 0.8333, 0.5, 0.4844], ["C", 0.0, 0.8333, 0.4844], ["C", 0.0, 0.3333, 0.4844], ["Si", 0.1667, 0.6667, 0.4424], ["Si", 0.3333, 0.0, 0.4424], ["Si", 0.1667, 0.1667, 0.4424], ["Si", 0.3333, 0.5, 0.4424], ["Si", 0.5, 0.8333, 0.4424], ["Si", 0.5, 0.3333, 0.4424], ["Si", 0.6667, 0.6667, 0.4424], ["Si", 0.8333, 0.0, 0.4424], ["Si", 0.6667, 0.1667, 0.4424], ["Si", 0.8333, 0.5, 0.4424], ["Si", 0.0, 0.8333, 0.4424], ["Si", 0.0, 0.3333, 0.4424], ["C", 1.0, 0.5, 0.4285], ["C", 0.1667, 0.8333, 0.4285], ["C", 0.0, 0.0, 0.4285], ["C", 0.1667, 0.3333, 0.4285], ["C", 0.3333, 0.6667, 0.4285], ["C", 0.3333, 0.1667, 0.4285], ["C", 0.5, 0.5, 0.4285], ["C", 0.6667, 0.8333, 0.4285], ["C", 0.5, 1.0, 0.4285], ["C", 0.6667, 0.3333, 0.4285], ["C", 0.8333, 0.6667, 0.4285], ["C", 0.8333, 0.1667, 0.4285], ["Si", 1.0, 0.5, 0.3863], ["Si", 0.1667, 0.8333, 0.3863], ["Si", 0.0, 0.0, 0.3863], ["Si", 0.1667, 0.3333, 0.3863], ["Si", 0.3333, 0.6667, 0.3863], ["Si", 0.3333, 0.1667, 0.3863], ["Si", 0.5, 0.5, 0.3863], ["Si", 0.6667, 0.8333, 0.3863], ["Si", 0.5, 1.0, 0.3863], ["Si", 0.6667, 0.3333, 0.3863], ["Si", 0.8333, 0.6667, 0.3863], ["Si", 0.8333, 0.1667, 0.3863], ["C", 0.1667, 0.6667, 0.3722], ["C", 0.3333, 0.0, 0.3722], ["C", 0.1667, 0.1667, 0.3722], ["C", 0.3333, 0.5, 0.3722], ["C", 0.5, 0.8333, 0.3722], ["C", 0.5, 0.3333, 0.3722], ["C", 0.6667, 0.6667, 0.3722], ["C", 0.8333, 0.0, 0.3722], ["C", 0.6667, 0.1667, 0.3722], ["C", 0.8333, 0.5, 0.3722], ["C", 0.0, 0.8333, 0.3722], ["C", 0.0, 0.3333, 0.3722], ["H", 0.1667, 0.6667, 0.3484], ["H", 0.3333, 0.0, 0.3484], ["H", 0.1667, 0.1667, 0.3484], ["H", 0.3333, 0.5, 0.3484], ["H", 0.5, 0.8333, 0.3484], ["H", 0.5, 0.3333, 0.3484], ["H", 0.6667, 0.6667, 0.3484], ["H", 0.8333, 0.0, 0.3484], ["H", 0.6667, 0.1667, 0.3484], ["H", 0.8333, 0.5, 0.3484], ["H", 0.0, 0.8333, 0.3484], ["H", 0.0, 0.3333, 0.3484], ["Si", 0.9996, 0.5027, 0.0012], ["Si", 0.167, 0.8367, 0.9997], ["Si", 0.0022, 0.0048, 0.9994], ["Si", 0.1683, 0.3389, 0.9998], ["Si", 0.3317, 0.6702, 0.9999], ["Si", 0.3319, 0.172, 0.9982], ["Si", 0.4989, 0.5048, 0.9992], ["Si", 0.6681, 0.8385, 0.0026], ["Si", 0.4998, 0.0051, 0.999], ["Si", 0.6646, 0.3321, 0.9989], ["Si", 0.8281, 0.6614, 0.0004], ["Si", 0.8343, 0.1655, 0.9994], ["C", 0.1654, 0.6694, 0.0147], ["C", 0.3322, 0.0046, 0.0134], ["C", 0.1665, 0.1697, 0.0135], ["C", 0.3352, 0.5046, 0.014], ["C", 0.4995, 0.8374, 0.0135], ["C", 0.5003, 0.3372, 0.0124], ["C", 0.665, 0.6677, 0.0141], ["C", 0.8365, 0.0022, 0.015], ["C", 0.668, 0.1692, 0.0135], ["C", 0.8305, 0.4978, 0.014], ["C", 0.9969, 0.8335, 0.0124], ["C", 0.9999, 0.3356, 0.0134], ["Si", 0.1666, 0.6672, 0.0564], ["Si", 0.3332, 0.001, 0.0556], ["Si", 0.1667, 0.1669, 0.0558], ["Si", 0.3339, 0.5008, 0.056], ["Si", 0.4995, 0.8343, 0.056], ["Si", 0.4998, 0.3338, 0.0555], ["Si", 0.666, 0.6663, 0.0564], ["Si", 0.8345, 0.0007, 0.0566], ["Si", 0.6669, 0.1673, 0.0557], ["Si", 0.8325, 0.4991, 0.0563], ["Si", 0.9994, 0.8336, 0.0557], ["Si", 0.9999, 0.3336, 0.0559], ["C", 0.1667, 0.5, 0.07], ["C", 0.3333, 0.8333, 0.07], ["C", 0.1667, 1.0, 0.07], ["C", 0.3333, 0.3333, 0.07], ["C", 0.5, 0.6667, 0.07], ["C", 0.5, 0.1667, 0.07], ["C", 0.6667, 0.5, 0.07], ["C", 0.8333, 0.8333, 0.07], ["C", 0.6667, 1.0, 0.07], ["C", 0.8333, 0.3333, 0.07], ["C", 0.0, 0.6667, 0.07], ["C", 0.0, 0.1667, 0.07], ["Si", 0.1667, 0.5, 0.1122], ["Si", 0.3333, 0.8333, 0.1122], ["Si", 0.1667, 1.0, 0.1122], ["Si", 0.3333, 0.3333, 0.1122], ["Si", 0.5, 0.6667, 0.1122], ["Si", 0.5, 0.1667, 0.1122], ["Si", 0.6667, 0.5, 0.1122], ["Si", 0.8333, 0.8333, 0.1122], ["Si", 0.6667, 1.0, 0.1122], ["Si", 0.8333, 0.3333, 0.1122], ["Si", 0.0, 0.6667, 0.1122], ["Si", 0.0, 0.1667, 0.1122], ["C", 0.1667, 0.6667, 0.1263], ["C", 0.3333, 0.0, 0.1263], ["C", 0.1667, 0.1667, 0.1263], ["C", 0.3333, 0.5, 0.1263], ["C", 0.5, 0.8333, 0.1263], ["C", 0.5, 0.3333, 0.1263], ["C", 0.6667, 0.6667, 0.1263], ["C", 0.8333, 0.0, 0.1263], ["C", 0.6667, 0.1667, 0.1263], ["C", 0.8333, 0.5, 0.1263], ["C", 0.0, 0.8333, 0.1263], ["C", 0.0, 0.3333, 0.1263], ["Si", 0.1667, 0.6667, 0.1683], ["Si", 0.3333, 0.0, 0.1683], ["Si", 0.1667, 0.1667, 0.1683], ["Si", 0.3333, 0.5, 0.1683], ["Si", 0.5, 0.8333, 0.1683], ["Si", 0.5, 0.3333, 0.1683], ["Si", 0.6667, 0.6667, 0.1683], ["Si", 0.8333, 0.0, 0.1683], ["Si", 0.6667, 0.1667, 0.1683], ["Si", 0.8333, 0.5, 0.1683], ["Si", 0.0, 0.8333, 0.1683], ["Si", 0.0, 0.3333, 0.1683], ["C", 1.0, 0.5, 0.1822], ["C", 0.1667, 0.8333, 0.1822], ["C", 0.0, 0.0, 0.1822], ["C", 0.1667, 0.3333, 0.1822], ["C", 0.3333, 0.6667, 0.1822], ["C", 0.3333, 0.1667, 0.1822], ["C", 0.5, 0.5, 0.1822], ["C", 0.6667, 0.8333, 0.1822], ["C", 0.5, 1.0, 0.1822], ["C", 0.6667, 0.3333, 0.1822], ["C", 0.8333, 0.6667, 0.1822], ["C", 0.8333, 0.1667, 0.1822], ["Si", 1.0, 0.5, 0.2244], ["Si", 0.1667, 0.8333, 0.2244], ["Si", 0.0, 0.0, 0.2244], ["Si", 0.1667, 0.3333, 0.2244], ["Si", 0.3333, 0.6667, 0.2244], ["Si", 0.3333, 0.1667, 0.2244], ["Si", 0.5, 0.5, 0.2244], ["Si", 0.6667, 0.8333, 0.2244], ["Si", 0.5, 1.0, 0.2244], ["Si", 0.6667, 0.3333, 0.2244], ["Si", 0.8333, 0.6667, 0.2244], ["Si", 0.8333, 0.1667, 0.2244], ["C", 0.1667, 0.6667, 0.2385], ["C", 0.3333, 0.0, 0.2385], ["C", 0.1667, 0.1667, 0.2385], ["C", 0.3333, 0.5, 0.2385], ["C", 0.5, 0.8333, 0.2385], ["C", 0.5, 0.3333, 0.2385], ["C", 0.6667, 0.6667, 0.2385], ["C", 0.8333, 0.0, 0.2385], ["C", 0.6667, 0.1667, 0.2385], ["C", 0.8333, 0.5, 0.2385], ["C", 0.0, 0.8333, 0.2385], ["C", 0.0, 0.3333, 0.2385], ["H", 0.1667, 0.6667, 0.2623], ["H", 0.3333, 0.0, 0.2623], ["H", 0.1667, 0.1667, 0.2623], ["H", 0.3333, 0.5, 0.2623], ["H", 0.5, 0.8333, 0.2623], ["H", 0.5, 0.3333, 0.2623], ["H", 0.6667, 0.6667, 0.2623], ["H", 0.8333, 0.0, 0.2623], ["H", 0.6667, 0.1667, 0.2623], ["H", 0.8333, 0.5, 0.2623], ["H", 0.0, 0.8333, 0.2623], ["H", 0.0, 0.3333, 0.2623], ["N", 0.7979, 0.8124, 0.9184], ["Al", 0.5141, 0.1884, 0.6702], ["N", 0.15, 0.0099, 0.7449], ["O", 0.695, 0.4113, 0.8593], ["N", 0.592, 0.9265, 0.805], ["N", 0.3364, 0.1871, 0.9592], ["O", 0.5817, 0.6459, 0.8265], ["Al", 0.0672, 0.8954, 0.8374], ["Al", 0.1673, 0.0703, 0.9358], ["O", 0.4242, 0.0992, 0.9073], ["Al", 0.3927, 0.5661, 0.8357], ["O", 0.5034, 0.521, 0.9604], ["Al", 0.8301, 0.4791, 0.942], ["O", 0.6541, 0.4297, 0.7612], ["Al", 0.8454, 0.5692, 0.8494], ["O", 0.2619, 0.7873, 0.7578], ["Al", 0.1652, 0.6774, 0.9484], ["O", 0.0251, 0.2108, 0.7478], ["Al", 0.5867, 0.0629, 0.7826], ["Al", 0.8476, 0.0603, 0.7391], ["Al", 0.1759, 0.6871, 0.8441], ["O", 0.9258, 0.9191, 0.8145], ["Al", 0.3188, 0.2466, 0.8308], ["Al", 0.4813, 0.1509, 0.9431], ["N", 0.4704, 0.8523, 0.6969], ["Al", 0.3224, 0.3719, 0.9406], ["Al", 0.6289, 0.7235, 0.7347], ["O", 0.0199, 0.3713, 0.6942], ["O", 0.6488, 0.3409, 0.6472], ["O", 0.7317, 0.8946, 0.8558], ["O", 0.6955, 0.1485, 0.8612], ["O", 0.6634, 0.331, 0.9607], ["Al", 0.6369, 0.5338, 0.7951], ["Al", 0.3198, 0.7253, 0.7253], ["O", 0.3532, 0.0407, 0.6938], ["O", 0.6837, 0.065, 0.7491], ["Al", 0.9813, 0.6887, 0.7909], ["O", 0.006, 0.5616, 0.8594], ["Al", 0.128, 0.9981, 0.6708], ["O", 0.1631, 0.8286, 0.9633], ["O", 0.3389, 0.1768, 0.6446], ["O", 0.8257, 0.6474, 0.6499], ["O", 0.1834, 0.6349, 0.9113], ["O", 0.1799, 0.2035, 0.8001], ["O", 0.4757, 0.0137, 0.6474], ["O", 0.3326, 0.4857, 0.9087], ["O", 0.6159, 0.2167, 0.8041], ["O", 0.0064, 0.0137, 0.9611], ["Al", 0.0056, 0.506, 0.8962], ["Al", 0.7004, 0.8755, 0.8938], ["Al", 0.5352, 0.7504, 0.7881], ["O", 0.8049, 0.5417, 0.7003], ["Al", 0.0201, 0.1044, 0.8223], ["O", 0.207, 0.5328, 0.7445], ["Al", 0.352, 0.6554, 0.899], ["O", 0.496, 0.4915, 0.6479], ["Al", 0.5239, 0.7426, 0.6731], ["O", 0.5936, 0.6492, 0.6974], ["O", 0.3104, 0.6453, 0.8585], ["O", 0.8407, 0.1909, 0.6455], ["O", 0.0144, 0.8416, 0.6941], ["O", 0.8383, 0.3623, 0.9131], ["O", 0.1765, 0.8661, 0.6484], ["O", 0.1441, 0.0861, 0.8491], ["O", 0.6564, 0.8313, 0.647], ["Al", 0.3099, 0.1489, 0.7182], ["O", 0.8378, 0.1418, 0.9642], ["O", 0.2042, 0.2233, 0.9133], ["Al", 0.1728, 0.1826, 0.7616], ["O", 0.3126, 0.6706, 0.9642], ["O", 0.2977, 0.3841, 0.8509], ["O", 0.199, 0.3682, 0.6492], ["O", 0.3535, 0.6125, 0.8001], ["Al", 0.9447, 0.7877, 0.9018], ["O", 0.2009, 0.1721, 0.6909], ["Al", 0.1955, 0.3404, 0.8863], ["O", 0.5021, 0.0238, 0.9634], ["Al", 0.5034, 0.269, 0.7756], ["O", 0.9376, 0.6244, 0.9159], ["N", 0.9096, 0.761, 0.8617], ["O", 0.2133, 0.8651, 0.8551], ["Al", 0.9774, 0.6653, 0.6788], ["N", 0.1758, 0.6876, 0.6926], ["O", 0.4846, 0.3323, 0.6898], ["Al", 0.6775, 0.6865, 0.9467], ["O", 0.008, 0.5259, 0.6478], ["O", 0.7938, 0.6251, 0.9639], ["O", 0.1053, 0.6237, 0.8055], ["O", 0.6277, 0.6617, 0.7712], ["O", 0.1276, 0.9438, 0.9065], ["O", 0.4712, 0.3628, 0.8056], ["Al", 0.7794, 0.7745, 0.8352], ["O", 0.1274, 0.8694, 0.8], ["Al", 0.6484, 0.5122, 0.6759], ["Al", 0.8426, 0.2304, 0.6819], ["Al", 0.7229, 0.0321, 0.8345], ["O", 0.5233, 0.7871, 0.9047], ["O", 0.807, 0.0738, 0.702], ["O", 0.9962, 0.5211, 0.964], ["Al", 0.831, 0.2187, 0.8912], ["O", 0.3593, 0.2702, 0.7494], ["O", 0.0114, 0.0112, 0.6462], ["O", 0.4862, 0.7523, 0.7477], ["Al", 0.8344, 0.9959, 0.9439], ["O", 0.1841, 0.3511, 0.9642], ["O", 0.9011, 0.1635, 0.8253], ["Al", 0.3258, 0.8718, 0.6751], ["O", 0.4094, 0.1636, 0.8501], ["N", 0.8163, 0.6178, 0.8116], ["O", 0.3432, 0.6613, 0.6494], ["Al", 0.294, 0.0285, 0.8792], ["O", 0.801, 0.0577, 0.9087], ["O", 0.0296, 0.3414, 0.8858], ["O", 0.937, 0.689, 0.752], ["O", 0.6852, 0.8391, 0.9659], ["O", 0.9011, 0.4057, 0.7466], ["O", 0.6582, 0.1914, 0.6929], ["Al", 0.62, 0.0272, 0.7108], ["Al", 0.8134, 0.4997, 0.7392], ["Al", 0.6046, 0.2406, 0.8443], ["O", 0.8203, 0.8797, 0.7373], ["Al", 0.2246, 0.6262, 0.7784], ["O", 0.4311, 0.0751, 0.7668], ["Al", 0.3315, 0.3177, 0.6663], ["Al", 0.9773, 0.8544, 0.7324], ["Al", 0.2438, 0.938, 0.7684], ["Al", 0.0394, 0.3839, 0.734], ["Al", 0.147, 0.5246, 0.6703]]}, "structure_after_r2scan": {"lattice_angstrom": [[9.228, 5.328, 0.0], [-9.228, 5.328, 0.0], [0.0, 0.0, 44.872]], "sites_fractional": [["Si", 0.9997, 0.5034, 0.6108], ["Si", 0.1683, 0.839, 0.6109], ["Si", 0.9994, 0.0012, 0.6109], ["Si", 0.1714, 0.3381, 0.6119], ["Si", 0.3378, 0.667, 0.6112], ["Si", 0.3344, 0.1677, 0.6078], ["Si", 0.501, 0.499, 0.6105], ["Si", 0.6671, 0.835, 0.6115], ["Si", 0.4974, 0.0018, 0.6108], ["Si", 0.6651, 0.334, 0.6106], ["Si", 0.832, 0.6637, 0.6127], ["Si", 0.8345, 0.1698, 0.6105], ["C", 0.1699, 0.6701, 0.5982], ["C", 0.3325, 0.0005, 0.5955], ["C", 0.1667, 0.1697, 0.5968], ["C", 0.336, 0.5016, 0.5967], ["C", 0.5001, 0.8354, 0.5974], ["C", 0.5011, 0.3349, 0.5955], ["C", 0.668, 0.6669, 0.5978], ["C", 0.8332, 0.0013, 0.5972], ["C", 0.6655, 0.1674, 0.5971], ["C", 0.833, 0.4997, 0.5972], ["C", 0.9983, 0.8315, 0.5977], ["C", 0.0042, 0.3379, 0.5976], ["Si", 0.1676, 0.6677, 0.5551], ["Si", 0.3329, 0.9997, 0.5541], ["Si", 0.1663, 0.1678, 0.5547], ["Si", 0.3338, 0.5002, 0.5547], ["Si", 0.4998, 0.8338, 0.555], ["Si", 0.5004, 0.334, 0.5541], ["Si", 0.6672, 0.6666, 0.5552], ["Si", 0.8331, 1.0, 0.555], ["Si", 0.666, 0.1666, 0.5549], ["Si", 0.8331, 0.4999, 0.5549], ["Si", 0.9992, 0.8324, 0.5552], ["Si", 0.0013, 0.3344, 0.5551], ["C", 0.1667, 0.5, 0.5407], ["C", 0.3333, 0.8333, 0.5407], ["C", 0.1667, 1.0, 0.5407], ["C", 0.3333, 0.3333, 0.5407], ["C", 0.5, 0.6667, 0.5407], ["C", 0.5, 0.1667, 0.5407], ["C", 0.6667, 0.5, 0.5407], ["C", 0.8333, 0.8333, 0.5407], ["C", 0.6667, 1.0, 0.5407], ["C", 0.8333, 0.3333, 0.5407], ["C", 0.0, 0.6667, 0.5407], ["C", 0.0, 0.1667, 0.5407], ["Si", 0.1667, 0.5, 0.4985], ["Si", 0.3333, 0.8333, 0.4985], ["Si", 0.1667, 1.0, 0.4985], ["Si", 0.3333, 0.3333, 0.4985], ["Si", 0.5, 0.6667, 0.4985], ["Si", 0.5, 0.1667, 0.4985], ["Si", 0.6667, 0.5, 0.4985], ["Si", 0.8333, 0.8333, 0.4985], ["Si", 0.6667, 1.0, 0.4985], ["Si", 0.8333, 0.3333, 0.4985], ["Si", 0.0, 0.6667, 0.4985], ["Si", 0.0, 0.1667, 0.4985], ["C", 0.1667, 0.6667, 0.4844], ["C", 0.3333, 0.0, 0.4844], ["C", 0.1667, 0.1667, 0.4844], ["C", 0.3333, 0.5, 0.4844], ["C", 0.5, 0.8333, 0.4844], ["C", 0.5, 0.3333, 0.4844], ["C", 0.6667, 0.6667, 0.4844], ["C", 0.8333, 0.0, 0.4844], ["C", 0.6667, 0.1667, 0.4844], ["C", 0.8333, 0.5, 0.4844], ["C", 0.0, 0.8333, 0.4844], ["C", 0.0, 0.3333, 0.4844], ["Si", 0.1667, 0.6667, 0.4424], ["Si", 0.3333, 0.0, 0.4424], ["Si", 0.1667, 0.1667, 0.4424], ["Si", 0.3333, 0.5, 0.4424], ["Si", 0.5, 0.8333, 0.4424], ["Si", 0.5, 0.3333, 0.4424], ["Si", 0.6667, 0.6667, 0.4424], ["Si", 0.8333, 0.0, 0.4424], ["Si", 0.6667, 0.1667, 0.4424], ["Si", 0.8333, 0.5, 0.4424], ["Si", 0.0, 0.8333, 0.4424], ["Si", 0.0, 0.3333, 0.4424], ["C", 1.0, 0.5, 0.4285], ["C", 0.1667, 0.8333, 0.4285], ["C", 0.0, 0.0, 0.4285], ["C", 0.1667, 0.3333, 0.4285], ["C", 0.3333, 0.6667, 0.4285], ["C", 0.3333, 0.1667, 0.4285], ["C", 0.5, 0.5, 0.4285], ["C", 0.6667, 0.8333, 0.4285], ["C", 0.5, 1.0, 0.4285], ["C", 0.6667, 0.3333, 0.4285], ["C", 0.8333, 0.6667, 0.4285], ["C", 0.8333, 0.1667, 0.4285], ["Si", 1.0, 0.5, 0.3863], ["Si", 0.1667, 0.8333, 0.3863], ["Si", 0.0, 0.0, 0.3863], ["Si", 0.1667, 0.3333, 0.3863], ["Si", 0.3333, 0.6667, 0.3863], ["Si", 0.3333, 0.1667, 0.3863], ["Si", 0.5, 0.5, 0.3863], ["Si", 0.6667, 0.8333, 0.3863], ["Si", 0.5, 1.0, 0.3863], ["Si", 0.6667, 0.3333, 0.3863], ["Si", 0.8333, 0.6667, 0.3863], ["Si", 0.8333, 0.1667, 0.3863], ["C", 0.1667, 0.6667, 0.3722], ["C", 0.3333, 0.0, 0.3722], ["C", 0.1667, 0.1667, 0.3722], ["C", 0.3333, 0.5, 0.3722], ["C", 0.5, 0.8333, 0.3722], ["C", 0.5, 0.3333, 0.3722], ["C", 0.6667, 0.6667, 0.3722], ["C", 0.8333, 0.0, 0.3722], ["C", 0.6667, 0.1667, 0.3722], ["C", 0.8333, 0.5, 0.3722], ["C", 0.0, 0.8333, 0.3722], ["C", 0.0, 0.3333, 0.3722], ["H", 0.1667, 0.6667, 0.3484], ["H", 0.3333, 0.0, 0.3484], ["H", 0.1667, 0.1667, 0.3484], ["H", 0.3333, 0.5, 0.3484], ["H", 0.5, 0.8333, 0.3484], ["H", 0.5, 0.3333, 0.3484], ["H", 0.6667, 0.6667, 0.3484], ["H", 0.8333, 0.0, 0.3484], ["H", 0.6667, 0.1667, 0.3484], ["H", 0.8333, 0.5, 0.3484], ["H", 0.0, 0.8333, 0.3484], ["H", 0.0, 0.3333, 0.3484], ["Si", 0.9989, 0.4992, 0.0015], ["Si", 0.166, 0.8327, 0.9997], ["Si", 0.0014, 0.001, 0.9994], ["Si", 0.1676, 0.3355, 0.9995], ["Si", 0.3308, 0.6669, 0.9999], ["Si", 0.3312, 0.1682, 0.9982], ["Si", 0.4981, 0.5012, 0.9992], ["Si", 0.6677, 0.8348, 0.0025], ["Si", 0.4993, 0.0017, 0.999], ["Si", 0.664, 0.329, 0.9991], ["Si", 0.828, 0.6582, 0.0005], ["Si", 0.8334, 0.1616, 0.9993], ["C", 0.1647, 0.6663, 0.0148], ["C", 0.3314, 0.0009, 0.0133], ["C", 0.1658, 0.1666, 0.0135], ["C", 0.3343, 0.5016, 0.0139], ["C", 0.4993, 0.8343, 0.0134], ["C", 0.4995, 0.334, 0.0125], ["C", 0.6646, 0.6646, 0.0142], ["C", 0.8357, 0.9987, 0.015], ["C", 0.6676, 0.1662, 0.0134], ["C", 0.8301, 0.4949, 0.0142], ["C", 0.9967, 0.8306, 0.0125], ["C", 0.9991, 0.3322, 0.0132], ["Si", 0.1665, 0.6668, 0.0563], ["Si", 0.3329, 0.0004, 0.0555], ["Si", 0.1665, 0.1664, 0.0557], ["Si", 0.3338, 0.5004, 0.0559], ["Si", 0.4995, 0.8338, 0.0558], ["Si", 0.4997, 0.3333, 0.0554], ["Si", 0.6658, 0.6658, 0.0563], ["Si", 0.8344, 0.0002, 0.0564], ["Si", 0.667, 0.1669, 0.0556], ["Si", 0.8324, 0.4985, 0.0563], ["Si", 0.9993, 0.833, 0.0556], ["Si", 0.9998, 0.333, 0.0557], ["C", 0.1667, 0.5, 0.07], ["C", 0.3333, 0.8333, 0.07], ["C", 0.1667, 1.0, 0.07], ["C", 0.3333, 0.3333, 0.07], ["C", 0.5, 0.6667, 0.07], ["C", 0.5, 0.1667, 0.07], ["C", 0.6667, 0.5, 0.07], ["C", 0.8333, 0.8333, 0.07], ["C", 0.6667, 1.0, 0.07], ["C", 0.8333, 0.3333, 0.07], ["C", 0.0, 0.6667, 0.07], ["C", 0.0, 0.1667, 0.07], ["Si", 0.1667, 0.5, 0.1122], ["Si", 0.3333, 0.8333, 0.1122], ["Si", 0.1667, 1.0, 0.1122], ["Si", 0.3333, 0.3333, 0.1122], ["Si", 0.5, 0.6667, 0.1122], ["Si", 0.5, 0.1667, 0.1122], ["Si", 0.6667, 0.5, 0.1122], ["Si", 0.8333, 0.8333, 0.1122], ["Si", 0.6667, 1.0, 0.1122], ["Si", 0.8333, 0.3333, 0.1122], ["Si", 0.0, 0.6667, 0.1122], ["Si", 0.0, 0.1667, 0.1122], ["C", 0.1667, 0.6667, 0.1263], ["C", 0.3333, 0.0, 0.1263], ["C", 0.1667, 0.1667, 0.1263], ["C", 0.3333, 0.5, 0.1263], ["C", 0.5, 0.8333, 0.1263], ["C", 0.5, 0.3333, 0.1263], ["C", 0.6667, 0.6667, 0.1263], ["C", 0.8333, 0.0, 0.1263], ["C", 0.6667, 0.1667, 0.1263], ["C", 0.8333, 0.5, 0.1263], ["C", 0.0, 0.8333, 0.1263], ["C", 0.0, 0.3333, 0.1263], ["Si", 0.1667, 0.6667, 0.1683], ["Si", 0.3333, 0.0, 0.1683], ["Si", 0.1667, 0.1667, 0.1683], ["Si", 0.3333, 0.5, 0.1683], ["Si", 0.5, 0.8333, 0.1683], ["Si", 0.5, 0.3333, 0.1683], ["Si", 0.6667, 0.6667, 0.1683], ["Si", 0.8333, 0.0, 0.1683], ["Si", 0.6667, 0.1667, 0.1683], ["Si", 0.8333, 0.5, 0.1683], ["Si", 0.0, 0.8333, 0.1683], ["Si", 0.0, 0.3333, 0.1683], ["C", 1.0, 0.5, 0.1822], ["C", 0.1667, 0.8333, 0.1822], ["C", 0.0, 0.0, 0.1822], ["C", 0.1667, 0.3333, 0.1822], ["C", 0.3333, 0.6667, 0.1822], ["C", 0.3333, 0.1667, 0.1822], ["C", 0.5, 0.5, 0.1822], ["C", 0.6667, 0.8333, 0.1822], ["C", 0.5, 1.0, 0.1822], ["C", 0.6667, 0.3333, 0.1822], ["C", 0.8333, 0.6667, 0.1822], ["C", 0.8333, 0.1667, 0.1822], ["Si", 1.0, 0.5, 0.2244], ["Si", 0.1667, 0.8333, 0.2244], ["Si", 0.0, 0.0, 0.2244], ["Si", 0.1667, 0.3333, 0.2244], ["Si", 0.3333, 0.6667, 0.2244], ["Si", 0.3333, 0.1667, 0.2244], ["Si", 0.5, 0.5, 0.2244], ["Si", 0.6667, 0.8333, 0.2244], ["Si", 0.5, 1.0, 0.2244], ["Si", 0.6667, 0.3333, 0.2244], ["Si", 0.8333, 0.6667, 0.2244], ["Si", 0.8333, 0.1667, 0.2244], ["C", 0.1667, 0.6667, 0.2385], ["C", 0.3333, 0.0, 0.2385], ["C", 0.1667, 0.1667, 0.2385], ["C", 0.3333, 0.5, 0.2385], ["C", 0.5, 0.8333, 0.2385], ["C", 0.5, 0.3333, 0.2385], ["C", 0.6667, 0.6667, 0.2385], ["C", 0.8333, 0.0, 0.2385], ["C", 0.6667, 0.1667, 0.2385], ["C", 0.8333, 0.5, 0.2385], ["C", 0.0, 0.8333, 0.2385], ["C", 0.0, 0.3333, 0.2385], ["H", 0.1667, 0.6667, 0.2623], ["H", 0.3333, 0.0, 0.2623], ["H", 0.1667, 0.1667, 0.2623], ["H", 0.3333, 0.5, 0.2623], ["H", 0.5, 0.8333, 0.2623], ["H", 0.5, 0.3333, 0.2623], ["H", 0.6667, 0.6667, 0.2623], ["H", 0.8333, 0.0, 0.2623], ["H", 0.6667, 0.1667, 0.2623], ["H", 0.8333, 0.5, 0.2623], ["H", 0.0, 0.8333, 0.2623], ["H", 0.0, 0.3333, 0.2623], ["N", 0.7933, 0.7969, 0.9181], ["Al", 0.5126, 0.1757, 0.6702], ["N", 0.1477, 0.9915, 0.745], ["O", 0.6929, 0.3924, 0.8597], ["N", 0.5938, 0.9105, 0.8052], ["N", 0.3349, 0.181, 0.9591], ["O", 0.5802, 0.6273, 0.8267], ["Al", 0.0638, 0.8748, 0.8376], ["Al", 0.1668, 0.0569, 0.9355], ["O", 0.4152, 0.0887, 0.9075], ["Al", 0.3917, 0.5487, 0.836], ["O", 0.5021, 0.5143, 0.9607], ["Al", 0.8292, 0.4676, 0.9421], ["O", 0.6526, 0.4117, 0.7606], ["Al", 0.8423, 0.5504, 0.8494], ["O", 0.2588, 0.7693, 0.7581], ["Al", 0.1623, 0.6706, 0.9482], ["O", 0.0238, 0.1936, 0.7478], ["Al", 0.5867, 0.0461, 0.7828], ["Al", 0.8459, 0.0435, 0.739], ["Al", 0.1731, 0.6681, 0.8443], ["O", 0.9237, 0.9015, 0.815], ["Al", 0.3195, 0.2292, 0.8307], ["Al", 0.4795, 0.1443, 0.9429], ["N", 0.4681, 0.8402, 0.6971], ["Al", 0.3194, 0.3571, 0.9408], ["Al", 0.6259, 0.708, 0.7348], ["O", 0.019, 0.3577, 0.6942], ["O", 0.6485, 0.3344, 0.6474], ["O", 0.7289, 0.876, 0.8563], ["O", 0.6932, 0.1307, 0.8615], ["O", 0.6624, 0.3253, 0.9607], ["Al", 0.6357, 0.5165, 0.7947], ["Al", 0.3187, 0.7113, 0.7253], ["O", 0.354, 0.0275, 0.694], ["O", 0.6828, 0.0492, 0.7492], ["Al", 0.9797, 0.6691, 0.7906], ["O", 0.0036, 0.5438, 0.8596], ["Al", 0.1204, 0.9822, 0.6708], ["O", 0.1611, 0.8229, 0.9632], ["O", 0.3396, 0.1693, 0.6445], ["O", 0.8241, 0.6376, 0.6497], ["O", 0.1809, 0.6215, 0.9116], ["O", 0.1788, 0.1846, 0.8003], ["O", 0.4751, 0.0056, 0.6473], ["O", 0.332, 0.4716, 0.9087], ["O", 0.6174, 0.2005, 0.8041], ["O", 0.0056, 0.0062, 0.961], ["Al", 0.0038, 0.4909, 0.8966], ["Al", 0.6962, 0.8615, 0.8942], ["Al", 0.5342, 0.7337, 0.7883], ["O", 0.8045, 0.5242, 0.6995], ["Al", 0.0202, 0.0863, 0.8229], ["O", 0.2063, 0.5159, 0.7445], ["Al", 0.349, 0.6406, 0.8994], ["O", 0.4953, 0.4819, 0.6479], ["Al", 0.5236, 0.7325, 0.6733], ["O", 0.5892, 0.639, 0.6976], ["O", 0.307, 0.6255, 0.8588], ["O", 0.8401, 0.1844, 0.6456], ["O", 0.0111, 0.8255, 0.6941], ["O", 0.8373, 0.3475, 0.9136], ["O", 0.1749, 0.8565, 0.6486], ["O", 0.1452, 0.0663, 0.8494], ["O", 0.6546, 0.8256, 0.6471], ["Al", 0.3051, 0.1295, 0.7183], ["O", 0.8366, 0.1352, 0.9642], ["O", 0.2004, 0.2091, 0.9132], ["Al", 0.1709, 0.164, 0.7618], ["O", 0.3105, 0.6668, 0.9642], ["O", 0.298, 0.3663, 0.851], ["O", 0.1989, 0.3609, 0.6496], ["O", 0.3529, 0.5957, 0.8004], ["Al", 0.9399, 0.7721, 0.9016], ["O", 0.1992, 0.1569, 0.6909], ["Al", 0.1949, 0.3264, 0.8862], ["O", 0.5002, 0.0186, 0.9634], ["Al", 0.5025, 0.2516, 0.7752], ["O", 0.9349, 0.61, 0.9158], ["N", 0.9058, 0.7412, 0.8617], ["O", 0.2106, 0.8462, 0.8554], ["Al", 0.9772, 0.6505, 0.6784], ["N", 0.1753, 0.6745, 0.6931], ["O", 0.4846, 0.3201, 0.6896], ["Al", 0.676, 0.6773, 0.947], ["O", 0.0078, 0.5193, 0.648], ["O", 0.7935, 0.6187, 0.9642], ["O", 0.1041, 0.6059, 0.8056], ["O", 0.6246, 0.6436, 0.771], ["O", 0.1225, 0.9289, 0.9064], ["O", 0.4707, 0.345, 0.8052], ["Al", 0.7766, 0.7566, 0.8354], ["O", 0.1245, 0.8505, 0.8001], ["Al", 0.65, 0.4911, 0.6737], ["Al", 0.8418, 0.2164, 0.6822], ["Al", 0.7228, 0.0146, 0.8349], ["O", 0.5186, 0.7769, 0.9048], ["O", 0.8052, 0.0592, 0.702], ["O", 0.9949, 0.5153, 0.9643], ["Al", 0.8306, 0.205, 0.8912], ["O", 0.3569, 0.2512, 0.7492], ["O", 0.0081, 0.0017, 0.6464], ["O", 0.4837, 0.7371, 0.7481], ["Al", 0.8341, 0.9893, 0.9442], ["O", 0.1837, 0.3452, 0.964], ["O", 0.9021, 0.1457, 0.8268], ["Al", 0.3246, 0.8585, 0.675], ["O", 0.4093, 0.1451, 0.8494], ["N", 0.8146, 0.5984, 0.8114], ["O", 0.3423, 0.6573, 0.649], ["Al", 0.2881, 0.0129, 0.8786], ["O", 0.8002, 0.0446, 0.9087], ["O", 0.029, 0.3277, 0.8861], ["O", 0.9343, 0.6704, 0.7517], ["O", 0.687, 0.8329, 0.9659], ["O", 0.8993, 0.3883, 0.7462], ["O", 0.6573, 0.178, 0.6927], ["Al", 0.6183, 0.014, 0.7109], ["Al", 0.8114, 0.4821, 0.7386], ["Al", 0.6044, 0.2229, 0.844], ["O", 0.8192, 0.8634, 0.7374], ["Al", 0.2237, 0.6084, 0.7786], ["O", 0.4294, 0.0572, 0.7672], ["Al", 0.3305, 0.3061, 0.6667], ["Al", 0.9747, 0.8363, 0.7325], ["Al", 0.2419, 0.9203, 0.7687], ["Al", 0.0388, 0.3676, 0.7341], ["Al", 0.1454, 0.5125, 0.6704]]}, "definitions": "The barrier for holes is the channel's valence edge less the insulator's, and that for electrons is the insulator's conduction edge less the channel's. By our own rule, the glass's valence edge passes over one filled level for every 20 anions, which in oxides usually puts it 0.2 to 0.7 eV under the highest, and with nitrogen can put it further. Its conduction edge passes over up to as many empty levels that are spread over fewer than ten atoms.", "run_times": ["r²SCAN and HSE06 on the channel's crystal (8 atoms): 8 s on 16 vCPUs (Intel Xeon).", "melt, quench and vibrations of the glass with PET-MAD, 6 runs (124 atoms): 1,336 to 3,092 s each on 4 vCPUs (AMD EPYC, Intel Xeon).", "r²SCAN relaxation of the glass in the DFT code, 6 runs (124 atoms): 96 to 401 s each on 16 vCPUs (AMD EPYC, Intel Xeon).", "levels of the glass in the DFT code, once with HSE06 and twice with dielectric-dependent PBE0, 6 runs (124 atoms): 102 to 258 s each on 16 vCPUs (AMD EPYC, Intel Xeon).", "melt and quench of the insulator on the channel with PET-MAD, 10 runs (296 atoms): 964 to 4,364 s each on 16 vCPUs (AMD EPYC, Intel Xeon).", "r²SCAN relaxation of the stack in the DFT code, 10 runs (392 atoms): 112 to 339 s each on 16 vCPUs (AMD EPYC, Intel Xeon)."]}